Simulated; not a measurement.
{"formula": "Ba2RhO4", "space_group": "I4_1/acd", "property": "plasma frequency and Fermi velocity", "method": {"name": "r²SCAN", "program": "The DFT code and BoltzTraP2 26.3.1", "known_error": "In our tests on 28 metals, its plasma frequencies missed the measured ones by 13% in the median and were mostly too high, most of all in the magnets Fe and FeSn, at 1.7 and 2.6 times the measured."}, "notes": ["BoltzTraP2 interpolated the bands from 2436 irreducible k-points. The sums over the Fermi surface are at 300 K, without spin–orbit coupling. The plasma frequency is Drude's, unscreened. All electrons are taken to have one mean free path λ, which isn't calculated. Correlations that make electrons heavier are left out.", "These are the figures of the magnetic order that is given, and can change much with that order.", "The remaining notes are on the crystal's structure and ground state.", "Without a U, r²SCAN can turn an insulating oxide or halide with moments into a metal.", "r²SCAN can give a metal moments that are too large, or that the real one lacks, and can choose the wrong order."], "caution": "The crystal's structure or ground state is in some doubt; see the notes after the results.", "values": {"plasma_frequency_eV": 2.09, "rms_fermi_velocity_1e5_m_per_s": 2.68, "resistivity_times_mean_free_path_1e-16_ohm_m2": 32.5, "lowest_plasma_frequency_eV": 0.27, "highest_plasma_frequency_eV": 2.55, "resistivity_times_mean_free_path_along_best_axis_1e-16_ohm_m2": 21.8, "resistivity_times_mean_free_path_along_worst_axis_1e-16_ohm_m2": null, "spin_polarisation_of_current_percent": -99}, "structure": {"origin_choice": 2, "cell": {"a": 5.66, "c": 26.705}, "sites": [["Ba", "16d", 0, 0.25, 0.0527], ["Rh", "8a", 0, 0.25, 0.375], ["O", "16d", 0, 0.25, 0.2983], ["O", "16f", 0.2351, 0.4851, 0.125]], "relaxed_in": "r²SCAN", "starting_structure": "a calculated one from the Alexandria database"}, "ground_state": {"method": "r²SCAN", "program": "dft", "energy_above_hull_meV_per_atom": 10, "magnetic_order": "ferromagnetic", "kind_of_order_is_decided_in_this_method": false}, "notes_on_the_results": {"notes": ["The plasma frequency is 2.55 eV in the ab plane and 0.27 along c, with a root mean square of 2.09.", "The resistivity times λ is 21.8 × 10⁻¹⁶ Ω m² in the ab plane and 1300 along c, with a harmonic mean of 32.5. A product of over 999 isn't given as a value, since it is only rough, and the k-mesh's noise can make it far too low.", "The mean plasma frequency is 0.14 eV for the majority spin and 2.08 eV for the minority spin, which add in squares. In these sums the two spins have 0.01 and 0.34 states per eV and atom, with root-mean-square velocities of 0.89 and 2.73 × 10⁵ m/s. With one relaxation time, the current's spin polarisation is 99%, in favour of the minority spin.", "The remaining notes are on the crystal's structure and ground state.", "The magnetic order is undecided, since the lowest states are too close to rank with confidence.", "The Rh ions lie on a symmetry axis and, by a rough count from the net moment, may have their d level partly filled. Uniform strains that split it led to no clearly lower state, but no run started from a Jahn–Teller distortion that alternates from ion to ion. So r²SCAN could have missed a gap that needs such a distortion, or an order of the orbitals or charges.", "The ground state leaves out spin–orbit coupling, which is strong on Rh, and can change or remove the moments, and with them the order and any gap."]}, "run_times": {"this_property": ["r²SCAN single point with band energies, 19 runs (28 atoms, 200 k-points, spin-polarised): from 21 s (bands at 30 k-points) to 4.2 min (bands at 320 k-points) on 16 vCPUs, summing to 30 min.", "BoltzTraP2, band interpolation and Boltzmann transport, 6 runs (28 atoms): from 5 s (20 bands, 30 irreducible k-points) to 74 s (21 bands, 2,436 irreducible k-points) on 4 vCPUs (AMD EPYC), summing to 1.9 min.", "Together these used 8.1 vCPU-hours."]}}